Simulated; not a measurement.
{"formula": "BaSm2S4", "space_group": "Pnma", "property": "surface energy and band edges", "of": {"face": "(1 0 0)", "termination": "Ba, with S at 0.43 Å beneath it as cut"}, "method": {"name": "r²SCAN+rVV10 on a slab, with HSE06 for the band edges that are marked so", "program": "our DFT code", "known_error": "In our tests on ten faces, ionisation energies were on average 0.4 eV off in HSE06 and 0.8 in r²SCAN, and up to 1.1 and 1.7 too low (MgO), and seven faces' affinities 0.3 and 0.4 eV off on average, and up to 0.9 and 1.2; the surface energy is untested."}, "notes": ["The cut parts a slightly buckled plane of atoms, and a face that ends in the whole plane can have very different values.", "The cut breaks 9.9 Ba–S (3.20 to 3.42 Å) and 3.3 Sm–S (2.80 Å) bonds per nm², for the two new faces together.", "The band edges leave out the 4f levels of Sm, which may really lie in the gap and set the ionisation energy or the affinity.", "The slab is bare and stoichiometric. A learned potential (PET-OMat) chose its cut and starting positions, from which r²SCAN+rVV10 relaxed it, with its middle held. A reconstruction may have been missed.", "The remaining notes are on the crystal's structure and ground state.", "Sm is calculated as trivalent, with its 4f electrons held in the core, so their moment and levels are left out. Its PAW file is pslibrary's, regenerated with an added f projector that was set by agreement with VASP.", "Sm's empty 4f level may really lie below the conduction band, and narrow the gap.", "The gap in r²SCAN+rVV10 is usually too narrow, unless a real 4f level lies inside it."], "values": {"surface_energy_J_per_m2": 0.79, "ionisation_energy_eV": 4.55, "electron_affinity_eV": 2.54, "ionisation_energy_hse06_eV": 4.85, "electron_affinity_hse06_eV": 2.3, "gap_at_face_eV": 2.01, "tensile_surface_stress_averaged_over_directions_N_per_m": 0.0, "outer_atoms_move_out_from_slab_middle_A": {"Ba": -0.31}}, "structure": {"cell": {"a": 12.246, "b": 4.12, "c": 14.716}, "sites": [["Ba", "4c", 0.2463, 0.25, 0.1596], ["Sm", "4c", 0.0766, 0.25, 0.3932], ["Sm", "4c", 0.0757, 0.25, 0.8961], ["S", "4c", 0.0778, 0.25, 0.5803], ["S", "4c", 0.2886, 0.25, 0.8278], ["S", "4c", 0.369, 0.25, 0.5211], ["S", "4c", 0.4835, 0.25, 0.2822]], "relaxed_in": "r²SCAN+rVV10", "starting_structure": "a measured one from the Crystallography Open Database", "slab": {"atoms": 56, "thickness_A": 24.5, "surface_cell": {"a": 4.12, "b": 14.72, "gamma": 90.0}}}, "ground_state": {"method": "r²SCAN+rVV10", "program": "our DFT code", "energy_above_hull_meV_per_atom": 0, "magnetic_order_without_4f_moments": "none"}, "run_times": {"this_property": ["The learned potential PET-OMat, first guess at the structure, which DFT may not use (28 atoms): 10 s on 4 vCPUs (Intel Xeon).", "The learned potential PET-OMat, screening and relaxations of candidate slabs, 4 runs: from 79 s (at most 128 atoms, 1 face) to 4.5 min (at most 128 atoms, 13 faces) on 16 vCPUs (Intel Xeon), summing to 9.6 min.", "Our DFT code, r²SCAN+rVV10 relaxation in a fixed cell, 3 runs (8 k-points, cell with vacuum): from 1.7 min (28 atoms, 7 steps) to 3.1 min (56 atoms, 7 steps) on 4 vCPUs, summing to 6.5 min.", "Our DFT code, r²SCAN+rVV10 relaxation in a fixed cell, 3 runs (cell with vacuum): from 41 s (56 atoms, 4 k-points, 5 steps) to 1.8 min (84 atoms, 4 k-points, 9 steps) on 16 vCPUs (AMD EPYC), summing to 3.4 min.", "Our DFT code, r²SCAN+rVV10 single point, 9 runs: from 20 s (28 atoms, 30 k-points) to 2.9 min (28 atoms, 10 k-points, cell with vacuum) on 4 vCPUs, summing to 10 min.", "Our DFT code, r²SCAN+rVV10 single point (84 atoms, 10 k-points, cell with vacuum): 6 s on one H100 GPU.", "Our DFT code, r²SCAN+rVV10 single point, 2 runs (10 k-points, cell with vacuum): 56 s (56 atoms) and 3.5 min (84 atoms) on 16 vCPUs (Intel Xeon).", "Our DFT code, r²SCAN+rVV10 single point with band energies, 3 runs (10 k-points, cell with vacuum): from 2.0 min (56 atoms, bands at 21 k-points) to 6.0 min (84 atoms, bands at 15 k-points) on 16 vCPUs (Intel Xeon), summing to 10 min.", "Our DFT code, r²SCAN+rVV10 single point with band energies (28 atoms, 12 k-points, bands at 1 k-point): 26 s on 4 vCPUs (Intel Xeon Platinum 8488C).", "Our DFT code, HSE06 single point (28 atoms, 12 k-points): 2.5 min on 32 vCPUs (Intel Xeon).", "Our DFT code, HSE06 single point, 2 runs (28 atoms, 3 k-points, cell with vacuum): 2.8 to 5.7 min each on 16 vCPUs (Intel Xeon).", "Together these used 12 vCPU-hours and 6 s of an H100.", "These runs were for 3 cuts of its faces together."]}}